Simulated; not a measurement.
{"material": "amorphous SiO₂", "defect": "N in place of O", "method": "These results are calculated by density functional theory, in the hybrid HSE06 unless a key names another functional. The film is modelled by 6 periodic cells, with no surface, which were chosen from 12 for a low energy, a wide gap and few dangling bonds. First the learned potential PET-MAD-S 1.6 quenched them from the melt at about 80 K/ps, with springs to keep hot anions from pairing. r²SCAN then aged each by keeping whichever of over 100 local disturbances lowered it, and r²SCAN+rVV10 relaxed it to zero stress. Plain r²SCAN then relaxed its atoms once more. Each site is a random O atom of a cell. The film only relaxes about the defect, and isn't melted or annealed with it, so an impurity that was there during growth may be bonded otherwise. Our plane-wave PAW DFT code relaxed each charge at fixed volume and spin, first in r²SCAN (500 eV) from distorted starts and from the neighbouring charges' structures, and then in HSE06 (450 eV) from the best of those, at the k-point (¼, ¼, ¼), with Γ too for the band edges. Spin–orbit coupling and zero-point motion are left out. Charged cells have Kumagai and Oba's correction, and vertical levels that of Gake et al., both in our own code, with the film's dielectric constants from perturbation theory in r²SCAN, at Γ in one to three of its cells.", "known_error": "In our tests, mostly on vacancies, H and main-group guests in oxides and nitrides, a site's thermodynamic level in HSE06 moved by 0.05 eV in VASP at the same structures (root mean square), by 0.2 in a cell four times as large, and by 0.2 with 60% more starts, which moved a mean of six sites by 0.1. Most hardly moved, and a few by 1 eV or more. Those starts moved HSE06's vertical levels by 0.4 eV, and formation energies in both HSE06 and r²SCAN by 0.2, apart from two sites in Si₃N₄. Where we compared them, HSE06's gaps of such cells lay from about 1.5 eV under measured ones (SiO₂ and AlN) to about 1 over (Nb₂O₅), so whether a level near an edge is in a real film's gap isn't settled.", "check_against_measurements": "In HSE06, eleven vertical levels in amorphous oxides were 0.9 eV from measured absorption, photoemission and detrapping energies (root mean square), which misses our bar of 0.6, though an absorption also has the attraction that these leave out. The error in a change was 1.2 eV, against 2.1 for predicting none. HSE06's thermodynamic levels in two silicate glasses failed against redox potentials in melts: under 80% of pairs were in order, and changes were worse than predicting none. A melt compensates each charge and these cells don't, and the errors follow the defect's charge, by about 1 eV for each unit.", "warnings": ["Some of these results are doubtful; see the notes after them."], "definitions": "A level is the Fermi level at which two relaxed charges are equal in energy, whatever barrier lies between them. A vertical level keeps the atoms of its first charge, and has no attraction between electron and hole. Each method's edges are its own highest filled and lowest empty levels of the same cell with nothing added. They can be tail states, and they and the film's own traps can lie on the miscoordinated atoms that a fast quench leaves. U is the level at which a charge gains an electron less that at which it loses one. It is given only at sites where every carrier is on or beside the defect, so its mean needn't be the difference of the mean levels. A carrier counts as spread if under about half of it lies in a sphere of 15 atoms' volume. So small a cell can't hold a shallow, hydrogen-like state. A state with no unpaired electron is spin-restricted. Each method has its own state of each charge, which is the lowest that it found, except that one with a spread carrier has to be 0.7 eV lower to count, and one with a carrier trapped elsewhere 0.5 eV. Charges that weren't tried can be lower, as the film itself can trap further carriers. A bond is any contact within 0.45 Å of the covalent radii's sum that no third atom bridges at over 80°. Formation energies have the Fermi level at the method's own valence edge, and exchange atoms with N₂ molecules and O₂ molecules. They leave out what the glass itself gained, where undoing the defect shows a gain. An atom's spin or share is that in its Voronoi cell.", "charges_tried": ["+1", "0", "−1"], "site": "1 of 6", "place_angstrom": [7.08, 10.49, 5.05], "bonds_of_the_O_that_was_there_in_r2scan": "Si at 1.61, Si at 1.61 Å", "the_host_cells_atoms_by_number_of_bonds_in_r2scan": {"O": {"2": 72}, "Si": {"4": 36}}, "structure_before_relaxing_made_from_the_r2scan_host": {"lattice_angstrom": [[11.376, -0.183, 0.083], [-0.183, 11.779, 0.377], [0.083, 0.377, 11.96]], "positions_angstrom": {"O1": [1.97, 9.82, 11.91], "O2": [2.3, 9.64, 4.19], "O3": [10.48, 2.21, 10.49], "O4": [1.3, 4.61, 3.98], "O5": [5.87, 3.27, 6.01], "O6": [4.55, 8.43, 3.78], "O7": [4.61, 11.02, 4.01], "O8": [11.03, 9.3, 10.87], "O9": [1.16, 7.24, 3.78], "O10": [1.61, 10.75, 9.49], "O11": [3.93, 6.27, 11.7], "O12": [4.97, 10.13, 6.44], "O13": [10.45, 5.49, 7.13], "O14": [9.49, 6.19, 12.12], "O15": [6.29, 6.56, 4.25], "O16": [8.74, 8.62, 4.32], "O17": [3.85, 6.69, 9.14], "O18": [0.23, 9.35, 2.57], "O19": [5.28, 1.68, 1.22], "O20": [6.49, 10.69, 10.13], "O21": [9.2, 9.83, 6.56], "O22": [8.81, 4.47, 2.39], "O23": [4.32, 10.02, 8.95], "O24": [0.41, 2.1, 4.07], "O25": [6.4, 5.69, 6.76], "O26": [2.71, 11.08, 7.15], "O27": [5.01, 6.68, 1.91], "O28": [6.47, 3.86, 8.61], "O29": [10.86, 10.85, 0.69], "O30": [0.01, 9.15, 5.22], "O31": [6.12, 5.9, 10.27], "O32": [1.33, 6.48, 8.06], "O33": [1.57, 1.25, 7.79], "O34": [4.58, 4.18, 1.63], "O35": [8.68, 10.7, 11.4], "O36": [2.53, 0.57, 12.23], "O37": [7.26, 2.81, 3.79], "O38": [0.4, 1.68, 1.44], "O39": [8.39, 0.94, 9.36], "O40": [8.34, 3.88, 6.79], "O41": [9.13, 7.06, 2.36], "O42": [0.98, 3.34, 6.29], "O43": [11.14, 4.56, 11.08], "O44": [3.51, 9.99, 1.9], "O45": [5.22, 8.38, 10.73], "O46": [10.27, 3.97, 5.01], "O47": [10.62, 11.44, 3.35], "O48": [2.98, 8.46, 7.41], "O49": [6.85, 8.41, 2.46], "O50": [8.49, 4.7, 10.19], "O51": [8.59, 6.02, 5.35], "O52": [1.84, 8.19, 9.87], "O53": [10.85, 8.11, 7.69], "O54": [10.34, 6.46, 9.56], "O55": [6.0, 0.86, 5.24], "O56": [10.48, 1.89, 7.87], "O57": [2.49, 5.82, 1.98], "O58": [6.36, 3.37, 11.1], "O59": [7.77, 2.43, 1.17], "O60": [2.82, 2.29, 1.79], "O61": [9.56, 1.97, 2.91], "O62": [0.11, 10.85, 7.28], "O63": [9.08, 9.69, 2.03], "O64": [10.58, 11.65, 9.97], "O65": [0.95, 3.55, 8.92], "O66": [7.04, 0.82, 11.59], "O67": [11.23, 5.51, 2.11], "O68": [4.67, 2.54, 3.69], "O69": [4.29, 10.86, 11.42], "O70": [1.66, 2.88, 11.32], "O71": [7.17, 8.11, 6.27], "Si72": [8.43, 8.43, 2.76], "Si73": [10.99, 1.27, 2.9], "Si74": [2.52, 7.44, 8.6], "Si75": [9.83, 5.47, 10.72], "Si76": [10.29, 10.69, 11.25], "Si77": [1.83, 1.63, 0.7], "Si78": [5.08, 9.95, 10.34], "Si79": [6.75, 4.14, 7.05], "Si80": [5.96, 2.37, 4.67], "Si81": [9.43, 4.84, 6.08], "Si82": [3.73, 9.78, 3.46], "Si83": [5.6, 11.08, 5.29], "Si84": [8.33, 2.94, 2.59], "Si85": [7.11, 6.62, 5.65], "Si86": [11.09, 6.58, 8.14], "Si87": [2.96, 10.51, 0.49], "Si88": [1.41, 11.43, 8.04], "Si89": [4.35, 2.66, 2.11], "Si90": [10.75, 9.39, 6.72], "Si91": [0.4, 3.38, 10.44], "Si92": [3.75, 9.9, 7.46], "Si93": [4.8, 6.82, 10.46], "Si94": [0.4, 3.55, 4.8], "Si95": [1.25, 9.54, 10.5], "Si96": [0.92, 8.83, 3.95], "Si97": [9.98, 1.26, 9.28], "Si98": [6.57, 1.88, 0.26], "Si99": [9.66, 5.68, 1.75], "Si100": [1.19, 5.85, 2.94], "Si101": [0.66, 2.57, 7.66], "Si102": [8.03, 9.31, 5.59], "Si103": [5.67, 7.51, 3.1], "Si104": [7.53, 11.69, 10.82], "Si105": [10.56, 10.31, 2.19], "Si106": [3.94, 5.63, 1.33], "Si107": [6.88, 4.48, 10.05], "N108": [7.08, 10.49, 5.05]}}, "gap_in_hse06_ev": 7.56, "gap_in_r2scan_ev": 6.42, "levels": [{"charges": "+1/0", "above_valence_edge_in_hse06_ev": 1.13, "below_conduction_edge_in_hse06_ev": 6.43, "above_valence_edge_in_r2scan_ev": 0.31}, {"charges": "0/−1", "above_valence_edge_in_hse06_ev": 3.74, "below_conduction_edge_in_hse06_ev": 3.82, "above_valence_edge_in_r2scan_ev": 2.88}], "vertical_levels": [{"from_charge": "+1", "to_charge": "0", "above_valence_edge_in_hse06_ev": 2.81, "below_conduction_edge_in_hse06_ev": 4.75}, {"from_charge": "0", "to_charge": "+1", "above_valence_edge_in_hse06_ev": -0.26, "below_conduction_edge_in_hse06_ev": 7.82, "notes_on_hse06": ["Here it lies within the valence band."]}, {"from_charge": "0", "to_charge": "−1", "above_valence_edge_in_hse06_ev": 5.17, "below_conduction_edge_in_hse06_ev": 2.39}, {"from_charge": "−1", "to_charge": "0", "above_valence_edge_in_hse06_ev": 2.44, "below_conduction_edge_in_hse06_ev": 5.12}], "u_by_charge_in_hse06_ev": {"0": 2.61}, "states_in_hse06": [{"charge": "+1", "unpaired_electrons": 2, "carriers": "on or beside the defect", "lowest_of_the_charges_tried_at_fermi_levels": "below 1.13 eV", "formation_energy_in_hse06_ev": 4.31, "formation_energy_in_r2scan_ev": 5.05, "correction_included_in_hse06_ev": 0.44, "bonds_of_the_added_N": "Si at 1.79, Si at 1.81 Å", "atoms_with_most_spin": [{"atom": "N108", "spin": 1.75}], "unpaired_electrons_tried_in_either_method": [0, 2], "starts": {"HSE06": 1, "r²SCAN": 12}, "largest_force_ev_per_angstrom": 0.039, "relaxed_positions_of_atoms_that_moved_over_0.15_angstrom": {"O2": [2.42, 9.23, 4.14], "O6": [4.98, 8.82, 3.68], "O7": [4.26, 11.17, 4.12], "O9": [0.96, 7.1, 3.62], "O16": [8.59, 8.61, 4.22], "O27": [4.72, 6.79, 2.09], "O38": [0.48, 1.59, 1.53], "O41": [9.4, 6.98, 2.43], "O49": [7.0, 8.06, 2.19], "O57": [2.39, 5.66, 1.9], "O63": [9.15, 9.57, 1.97], "O67": [11.2, 5.18, 2.02], "Si72": [8.52, 8.27, 2.64], "Si83": [5.3, 11.19, 5.33], "Si96": [0.93, 8.69, 3.86], "Si100": [1.11, 5.68, 2.86], "Si102": [8.11, 9.17, 5.61], "N108": [6.92, 10.41, 5.11]}}, {"charge": "0", "unpaired_electrons": 1, "carriers": "on or beside the defect", "lowest_of_the_charges_tried_at_fermi_levels": "above 1.13 eV and below 3.74 eV", "formation_energy_in_hse06_ev": 5.44, "formation_energy_in_r2scan_ev": 5.36, "bonds_of_the_added_N": "Si at 1.71, Si at 1.71 Å", "atoms_with_most_spin": [{"atom": "N108", "spin": 0.88}], "unpaired_electrons_tried_in_either_method": [1], "starts": {"HSE06": 1, "r²SCAN": 11}, "largest_force_ev_per_angstrom": 0.024, "relaxed_positions_of_atoms_that_moved_over_0.15_angstrom": {"O2": [2.39, 9.34, 4.18], "O6": [4.87, 8.7, 3.72], "O7": [4.38, 11.15, 4.15], "O9": [1.01, 7.14, 3.66], "O27": [4.83, 6.75, 2.02], "O41": [9.38, 7.02, 2.36], "O49": [6.99, 8.14, 2.26], "O67": [11.22, 5.24, 2.03], "Si72": [8.53, 8.31, 2.7], "N108": [7.04, 10.52, 4.83]}}, {"charge": "−1", "unpaired_electrons": 0, "lowest_of_the_charges_tried_at_fermi_levels": "above 3.74 eV", "formation_energy_in_hse06_ev": 9.18, "formation_energy_in_r2scan_ev": 8.24, "correction_included_in_hse06_ev": 0.44, "bonds_of_the_added_N": "Si at 1.61, Si at 1.61 Å", "unpaired_electrons_tried_in_either_method": [0], "starts": {"HSE06": 1, "r²SCAN": 7}, "largest_force_ev_per_angstrom": 0.03, "relaxed_positions_of_atoms_that_moved_over_0.15_angstrom": {"O55": [5.86, 0.9, 5.28], "N108": [7.13, 10.56, 4.84]}}], "notes_on_the_results": {"warnings": ["HSE06 often shares a hole between two O in silica, as at five of our six sites of Al there, where spin resonance finds it on one."]}}